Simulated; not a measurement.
{"formula": "La2Pd4AsP3", "space_group": "P-4m2", "property": "optical response and colour of a metal", "method": {"name": "r²SCAN", "program": "dft", "known_error": "In our tests on 21 metals, its reflectance near 633 nm missed the measured one by 4 percentage points in the median, but by 19 to 28 in copper, TiN and AuAl₂, and in an earlier test by 38 in VN."}, "notes": ["The spectrum is that of independent particles, without local fields or spin–orbit coupling. The free electrons' damping isn't calculated, but taken as 0.1 eV. The transitions between bands are smeared by 0.1 eV, and their lifetimes, which would smooth peaks and dips, are left out.", "A reflectance is a flat surface's at normal incidence, and the colour is that of its mirror reflection in daylight. They and ε are means over polarisations. The film is free-standing and has that mean ε, and the sunlight is AM1.5G. The sphere is far smaller than the wavelength, and a value for a range is a mean over photon energy.", "r²SCAN misplaces the f levels of La, so the transitions from or to them are unreliable.", "The lowest plasmon is taken as the first energy at which ε₁ rises through zero with an ε₂ under 2, or under 5 if that zero is sharp. The strongest peak of energy loss can lie far higher. Over 8 eV ε₁ often grazes zero, so the plasmon can be many eV wide, and another zero could have counted. Its energy hasn't been tested against measurement."], "structure": {"cell": {"a": 4.373, "c": 9.639}, "sites": [["La", "2g", 0, 0.5, 0.2497], ["Pd", "1a", 0, 0, 0], ["Pd", "1b", 0.5, 0.5, 0], ["Pd", "2g", 0, 0.5, 0.6205], ["As", "1c", 0.5, 0.5, 0.5], ["P", "1d", 0, 0, 0.5], ["P", "2g", 0, 0.5, 0.87]], "relaxed_in": "r²SCAN", "starting_structure": "a calculated one from the Alexandria database"}, "values": {"unscreened_plasma_energy_of_free_electrons_eV": 3.93, "least_unscreened_plasma_energy_over_polarisations_eV": 2.8, "polarisation_of_plasmon_and_onset": "across c", "lowest_plasmon_eV": 15.36, "interband_onset_eV": null, "reflectance_percent": {"450 nm": 43, "550 nm": 44, "633 nm": 41, "650 nm": 42}, "permittivity_at_633_nm": {"ε1": 2.5, "ε2": 11}, "interband_ε2": {"0.5 eV": 60, "0.75 eV": 47, "1 eV": 33, "1.25 eV": 17, "1.5 eV": 13, "2 eV": 11, "3 eV": 12, "5 eV": 7.0}, "colour_CIELAB": {"L*": 71, "a*": -2, "b*": 0, "C*": 2}, "sunlight_absorbed_by_an_opaque_piece_percent": 46, "daylight_through_a_10_nm_film_percent": 34, "width_of_hyperbolic_range_eV": 0.0, "absorption_of_a_small_sphere_in_water_um2_per_um3": {"400 to 700 nm": 17, "700 to 1350 nm": 8.4}, "mean_interband_ε2_from_800_to_2500_nm": 33}, "ground_state": {"method": "r²SCAN", "program": "dft", "energy_above_hull_meV_per_atom": 45, "magnetic_order": "none"}, "notes_on_the_results": {"notes": ["The free electrons' plasma energy is 3.93 eV (4.4 across c and 2.8 along c). The plasmon is given for light polarised across c, where the crystal conducts best. That polarisation's ε₁ first rises through zero at 1.78 eV, but with an ε₂ of 11 that is too damped to count as a plasmon. The lowest zero that is sharp, or has little loss, is the plasmon at 15.36 eV.", "Up to 8 eV, the mean ε₂ of the transitions between bands has a local peak of 62 at 0.6 eV. For light polarised across c, the ε₂ of the transitions between bands is already over 1 at 0.3 eV, the lowest energy that is looked at, so no onset is given. A clear window, in which it stays under 1 just above the plasmon, is looked for only where the plasmon lies under 5 eV.", "The absorption of a small sphere of it in water has no strong, clear peak between 0.5 and 5 eV, but rises to 49 μm² per μm³ by 5 eV. The sphere's plasmon needs ε₁ near −3.5 and a small ε₂.", "From 0.37 eV to 0.86 eV, ε₁ is negative for one polarisation and positive for another, and that is the widest of several such stretches. But to count as hyperbolic it has to be larger in size than ε₂ in both, and no such range is 0.05 eV wide. Within that stretch it comes nearest at 0.52 eV, where ε is −37 + 80i across c and 23 + 57i along c."]}, "run_times": {"this_property": ["r²SCAN single point with independent-particle optics (10 atoms, 294 k-points, 147-point k-mesh for the optics, 161 bands, k·p interpolation between the k-points): 74 s on 4 vCPUs (AMD EPYC)."]}}